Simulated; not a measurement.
{"formula": "Cs2RbNbTe4", "space_group": "I-42m", "property": "band gap under pressure", "method": {"name": "r²SCAN+rVV10, from cells of slightly less and more volume with the shape and atoms relaxed, at 0 K", "program": "our DFT code", "known_error": "In our tests of r²SCAN on nine mostly stiff crystals without moments, the gap's dE/d ln V was on average 1.0 eV from the measured one and its dE/dP 7 meV per GPa, though a soft crystal's error per GPa can be many times that."}, "notes": ["The slopes leave out spin–orbit coupling, which can change them.", "The remaining notes are on the crystal's structure and ground state.", "The gap in r²SCAN+rVV10 is typically 20 to 30% too narrow, by our tests.", "With spin–orbit coupling a gap in r²SCAN+rVV10 is usually too narrow, so it needn't be nearer the real one than the gap without."], "caution": "Some of these results are doubtful; see the notes after them.", "values": {"gap_slope_with_pressure_meV_per_GPa": -57.4, "gap_slope_with_log_volume_eV": 0.73, "least_direct_gap_slope_with_log_volume_eV": 0.73, "hydrostatic_bulk_modulus_GPa": 12.8}, "structure": {"cell": {"a": 9.099, "c": 8.702}, "sites": [["Cs", "4c", 0, 0.5, 0], ["Rb", "2a", 0, 0, 0], ["Nb", "2b", 0, 0, 0.5], ["Te", "8i", 0.1669, 0.1669, 0.3256]], "relaxed_in": "r²SCAN+rVV10", "starting_structure": "a calculated one from the Open Quantum Materials Database"}, "ground_state": {"method": "r²SCAN+rVV10", "program": "our DFT code", "energy_above_hull_meV_per_atom": 55, "band_gap_eV": 1.42, "band_gap_with_spin_orbit_eV": 1.28, "magnetic_order": "none"}, "repeats": [{"of": "a calculation under pressure", "report": ["This is VASP's calculation of the response to pressure, in r²SCAN+rVV10, after the crystal was relaxed again.", "Under pressure: with 2% less and more volume (steps of 0.02 in ln V), and the shape and atoms relaxed, the pressure changes by +0.27 and −0.24 GPa, which is a bulk modulus of 12.6 GPa.", "The r²SCAN+rVV10 gap changes by −13 meV when squeezed and by +17 meV when stretched, so dE/d ln V is 0.75 eV and dE/dP is −59.3 meV per GPa.", "The gap stays direct, so the least direct gap has the same slope.", "To allow for noise, this repeat takes a kink 1.5 times as large as a first run would. It may leave a strained cell's shape less fully relaxed, and doesn't refine its search for the band edges."], "run_times": {"this_calculation": ["The learned potential PET-OMat, finite-difference Hessian to precondition DFT's relaxation, 4 runs (8 atoms): 11 to 12 s each on 4 vCPUs (AMD EPYC), summing to 45 s."]}}], "notes_on_the_results": {"notes": ["With 2% less and more volume (steps of 0.02 in ln V), and the shape and atoms relaxed, the pressure changes by +0.27 and −0.24 GPa, which is a bulk modulus of 12.8 GPa. Each 1% of volume changes a by 0.33% and c by 0.34%.", "The r²SCAN+rVV10 gap changes by −15 meV when squeezed and by +14 meV when stretched, so dE/d ln V is 0.73 eV and dE/dP is −57.4 meV per GPa.", "The gap stays direct, so the least direct gap has nearly the same slope.", "In this method a strain lowers the structure's energy, so it is mechanically unstable, and these results are for it with its symmetry kept.", "A slope of under 1 eV in the volume is within the method's error, so even its sign is unsure."]}, "run_times": {"this_property": ["Our DFT code, r²SCAN+rVV10 relaxation in a fixed cell, 5 runs (8 atoms, 5×5×5 k-mesh): from 8 s (4 steps) to 17 s (3 steps) on 16 vCPUs, summing to 65 s.", "Our DFT code, r²SCAN+rVV10 single point with band energies, 3 runs (8 atoms, 3×3×3 k-mesh, bands at 14 k-points): 15 to 20 s each on 4 vCPUs (Intel Xeon), summing to 55 s.", "Together these used 21 vCPU-minutes."]}}